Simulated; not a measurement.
{"formula": "Nb2WTe4Se2", "space_group": "R3m", "property": "Bader charges", "method": {"name": "r²SCAN+rVV10, with Bader's analysis of the density", "program": "our DFT code", "known_error": "In our tests on over 100 crystals, our DFT code's and VASP's mean charges of an element differed by 0.01 e in the median, and by about 0.3 e at most, in perchlorates, where our DFT code's match a calculation with all the electrons."}, "notes": ["A Bader charge is not an oxidation state: in a salt it's usually smaller, and in an alloy it also counts how the atoms share the space.", "Our own script averages the atoms' charges, and gives any maximum of the density on a bond between two like atoms of a non-metal or metalloid to those atoms.", "Electrons between the atoms, as in an electride, count as an atom's unless the density has a maximum there.", "The values leave out spin–orbit coupling.", "The remaining notes are on the crystal's structure and ground state.", "r²SCAN+rVV10 can give a metal moments that are too large, or that the real one lacks, and can choose the wrong order."], "caution": "The crystal's structure or ground state is in some doubt; see the notes after the results.", "structure": {"cell": {"a": 3.541, "c": 62.247}, "sites": [["Nb", "3a", 0, 0, 0], ["Nb", "3a", 0, 0, 0.2177], ["W", "3a", 0, 0, 0.4427], ["Te", "3a", 0, 0, 0.3031], ["Te", "3a", 0, 0, 0.3637], ["Te", "3a", 0, 0, 0.854], ["Te", "3a", 0, 0, 0.9146], ["Se", "3a", 0, 0, 0.0838], ["Se", "3a", 0, 0, 0.1348]], "relaxed_in": "r²SCAN+rVV10", "starting_structure": "a calculated one from the Alexandria database"}, "values": {"mean_charges_e": {"Nb": 1.15, "W": 1.23, "Te": -0.57, "Se": -0.62}, "mean_basin_volumes_Å3": {"Nb": 15.4, "W": 15.8, "Te": 31.6, "Se": 26.2}}, "ground_state": {"method": "r²SCAN+rVV10", "program": "our DFT code", "energy_above_hull_meV_per_atom": 80, "magnetic_order": "ferrimagnetic", "kind_of_order_is_decided_in_this_method": false}, "notes_on_the_results": {"notes": ["The remaining notes are on the crystal's structure and ground state.", "The crystal's relaxation began in space group P3m1 with 9 atoms in the primitive cell, and didn't keep that symmetry.", "The magnetic order is undecided, since the lowest states are too close to rank with confidence. Its opposed Nb moments are equal, as in an antiferromagnet, and it counts as ferrimagnetic only because no symmetry relates their sites."]}, "run_times": {"this_property": ["Our DFT code, r²SCAN+rVV10 single point with Bader charges (36 atoms, 160 k-points, spin-polarised): 21 min on 16 vCPUs (AMD EPYC)."]}}